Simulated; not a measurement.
{"material": "amorphous SiO₂/largely crystalline HfO₂ with an oxide layer of 50% P and 50% Zr", "family": "dipole layers between amorphous silica and largely crystalline hafnia", "design": {"dopant": "Zr", "codopant": "P", "share": 50}, "added_cations_1e14_per_cm2": {"P": 3.63, "Zr": 3.63}, "method": "Learned potentials made this structure. NEP89 quenched the two films, and PET-MAD relaxed them, and then, with every mass set to 25 u, melted the middle of the stack at 5000 K, held it at 3200 K for 4.5 ps, cooled it to 1400 K in 9 ps and then to 100 K, and relaxed it. r²SCAN at 500 eV (PAW, Γ point, dipole correction) then relaxed it for up to 12 steps, towards 0.12 eV/Å. Atoms tagged 0 stayed where the potentials put them, and those tagged 2 moved as one body. The undoped stacks' and crystalline oxides' values were calculated beforehand in the DFT code, with the same PAW files. A threshold shift is the vacuum step of a blank, which is the same stack with a layer of HfO₂, less this stack's. In trials with P alone, no chain of bonds joined the silica to the hafnia in 3 of 16 cells. The shift of such a cell is that of two separate faces with the oxide between them, and not of a bonded gate stack.", "check_against_measurements": "This method missed its check: for six elements, differences between mean shifts were 0.32 V off, where 0.25 was allowed and predicting no change gives 0.44. That supports a large change's direction, and not its size. The other quantities are unchecked. No measured shift was compared for P. No measured shift was compared for Zr.", "limits": "There is no silicon channel, gate metal or fixed charge, and the layer was put at the interface by hand. The potentials have no explicit long-range electrostatics. PET-MAD's energies favour large dipoles more than r²SCAN's do, so it probably exaggerates differences between layers. The slab's free faces can set its gap. The melt's height is fixed by an assumed volume for each oxide, which the added thickness mostly repeats.", "note": "This is one small glass. Its step scatters from glass to glass by 0.6 to 1.2 V, depending on the layer, so only the mean of many is a prediction. A state's shares are as the DFT code divides it among the atoms, and another division would give other shares.", "zero_of_the_shifts": "The blank only adds HfO₂ to HfO₂, which should shift nothing, yet its vacuum step lies 0.26 ± 0.05 V from that of the stack with no layer, for an unknown cause. So the zero of these shifts is unsure by about that much, and those from the blank were mostly more negative than the measured ones.", "threshold_shift_of_all_cells_V": {"mean": -0.347, "standard_error": 0.082, "cells": 127, "mean_from_the_stack_with_no_layer": -0.082}, "r2SCAN": {"vacuum_step_hafnia_less_silica_eV": -1.206, "slab_gap_eV": 4.024, "highest_filled_state_shares": {"Si": 0.0, "O": 0.95, "Hf": 0.0, "Zr": 0.01, "P": 0.03}, "lowest_empty_state_shares": {"Si": 0.0, "O": 0.37, "Hf": 0.59, "Zr": 0.03, "P": 0.0}, "threshold_shift_V": -0.659, "largest_force_left_eV_per_angstrom": 0.107, "dopants": {"P": {"effective_coordination_number": 3.89, "oxygen_bond_angstrom": 1.537, "share_of_its_oxygens_on_Si": 0.19, "share_of_its_oxygens_on_Hf": 0.38}, "Zr": {"effective_coordination_number": 4.72, "oxygen_bond_angstrom": 2.043, "share_of_its_oxygens_on_Si": 0.3, "share_of_its_oxygens_on_Hf": 0.5}}, "Si_O_Si_bridges": 43, "oxygens_on_one_Si": 10, "O_O_bonds": 0}, "structure_from_the_learned_potentials": {"cell_angstrom": [10.5, 10.5, 30.0], "elements": "Si O O O O Si O Si O O O O O O O O Si O O O O Si Si O Si Si Si Si O O O O O O O O O Si O O O Si Si O O O Si O Si Si Si Si O O Si O O O O O O O Si Si O O Si Si O Si O O O O O O O Hf O O O O O O Hf Hf Hf Hf Hf Hf Hf O O Hf Hf Hf Hf Hf Hf Hf Hf Hf Hf O O O O O Hf O O O Hf O O Hf O O O O O O O O O O O O O Hf O O Hf O O O O O Hf O O O O O O O Zr O O O O Zr Zr O O O O P P P O O O O Zr O O O P O", "tags": "00000110011001011111111110001000100000011011111001110100100101001111111022111212111212111222212111111221221221112122111222122212221122221112211211111111111111111111111111", "positions_angstrom": [[9.438, 1.567, 7.446], [3.667, 6.087, 7.606], [10.252, 8.343, 5.826], [7.912, 2.169, 7.599], [0.241, 3.894, 8.728], [1.164, 8.091, 11.823], [8.803, 1.41, 12.694], [0.986, 3.529, 7.354], [6.335, 0.138, 7.361], [7.076, 4.945, 10.316], [9.245, 10.442, 10.585], [3.45, 8.221, 9.129], [4.907, 9.695, 5.469], [5.088, 2.537, 11.478], [9.073, 8.654, 8.325], [3.396, 4.593, 11.508], [2.093, 5.482, 11.746], [6.695, 0.308, 11.291], [1.128, 5.393, 10.49], [4.527, 8.337, 12.546], [0.369, 2.289, 14.108], [6.694, 6.49, 10.59], [8.16, 0.97, 11.283], [2.397, 7.05, 11.715], [10.257, 4.992, 9.779], [6.342, 1.71, 7.716], [2.511, 9.424, 8.539], [1.383, 8.343, 6.029], [0.084, 10.38, 13.73], [2.467, 2.821, 7.477], [5.47, 8.047, 7.409], [5.261, 2.635, 6.9], [7.921, 2.401, 10.525], [9.355, 0.16, 6.666], [1.267, 4.969, 6.68], [10.402, 2.577, 6.59], [9.43, 6.233, 9.066], [3.481, 10.419, 5.881], [10.253, 1.352, 8.84], [1.582, 10.234, 9.61], [5.424, 6.688, 9.627], [2.72, 5.62, 6.359], [3.657, 9.7, 12.383], [9.447, 4.386, 11.033], [5.651, 1.595, 9.208], [6.369, 6.601, 12.188], [3.999, 3.324, 12.341], [7.583, 8.795, 6.081], [6.082, 9.27, 6.546], [5.395, 1.128, 10.735], [5.761, 7.619, 13.299], [9.273, 7.745, 9.639], [2.229, 6.995, 5.596], [6.781, 3.63, 15.895], [9.071, 9.065, 6.737], [2.196, 9.582, 5.311], [4.594, 3.995, 13.71], [1.453, 8.596, 7.635], [3.56, 4.339, 5.693], [7.846, 7.633, 10.411], [3.37, 10.364, 7.521], [0.092, 8.144, 10.57], [4.518, 7.212, 8.418], [3.714, 2.834, 6.38], [0.205, 7.466, 13.008], [1.376, 5.216, 13.274], [10.411, 1.26, 12.915], [7.924, 3.878, 11.198], [2.06, 9.405, 12.16], [0.241, 0.532, 10.116], [4.17, 0.102, 11.118], [3.457, 1.497, 5.45], [0.276, 9.841, 22.663], [3.781, 2.067, 22.871], [9.343, 8.49, 21.031], [6.994, 1.271, 18.239], [5.566, 2.946, 21.122], [7.279, 0.594, 24.252], [5.58, 5.696, 20.894], [7.275, 9.84, 22.664], [1.976, 0.882, 20.487], [8.878, 4.777, 17.356], [3.714, 3.723, 19.279], [5.527, 7.001, 24.682], [7.384, 5.048, 20.546], [3.779, 0.593, 24.25], [7.916, 2.993, 17.301], [7.195, 1.82, 20.359], [2.369, 3.054, 17.775], [2.027, 8.432, 23.147], [9.028, 3.185, 23.167], [9.026, 4.559, 24.636], [2.029, 1.744, 24.687], [8.645, 10.281, 18.062], [5.528, 8.431, 23.147], [0.308, 4.188, 20.535], [0.173, 0.549, 15.606], [5.183, 0.118, 18.201], [0.386, 10.246, 20.618], [3.643, 5.216, 20.584], [3.714, 1.902, 20.427], [7.277, 5.851, 24.262], [3.777, 5.852, 24.261], [5.443, 0.622, 20.18], [9.027, 7.0, 24.682], [5.526, 9.806, 24.614], [6.898, 9.248, 17.729], [2.026, 4.559, 24.636], [5.529, 3.183, 23.168], [5.626, 6.533, 14.562], [9.725, 6.99, 18.051], [2.647, 4.24, 16.261], [0.277, 5.85, 24.26], [0.723, 3.471, 18.757], [3.776, 4.591, 22.682], [0.278, 0.594, 24.25], [8.907, 0.628, 19.975], [8.875, 3.233, 21.071], [1.546, 8.575, 20.91], [0.277, 4.592, 22.681], [5.527, 4.559, 24.636], [7.278, 4.593, 22.681], [9.182, 1.443, 16.903], [0.278, 2.069, 22.872], [9.03, 9.804, 24.615], [2.026, 7.0, 24.68], [3.81, 1.789, 15.428], [3.778, 7.315, 22.865], [0.277, 7.314, 22.864], [9.028, 8.43, 23.147], [9.41, 5.725, 20.494], [7.263, 3.522, 19.174], [2.03, 3.183, 23.167], [9.029, 1.743, 24.689], [7.277, 7.314, 22.864], [7.28, 2.069, 22.873], [9.425, 5.515, 14.039], [7.423, 6.254, 18.828], [0.128, 7.365, 20.054], [5.531, 1.744, 24.689], [2.029, 9.806, 24.616], [2.193, 3.398, 21.152], [10.481, 9.341, 18.778], [3.773, 9.84, 22.662], [3.974, 6.591, 19.133], [2.774, 2.454, 12.864], [0.593, 8.197, 16.704], [1.549, 9.711, 16.057], [1.566, 5.835, 20.4], [5.091, 10.254, 16.059], [2.108, 7.597, 17.94], [6.223, 8.183, 16.058], [6.382, 4.595, 14.227], [4.447, 7.526, 16.857], [9.474, 9.454, 16.363], [0.642, 1.379, 11.45], [5.97, 1.283, 14.194], [4.762, 0.739, 14.831], [3.633, 7.686, 18.162], [8.423, 6.206, 17.683], [6.575, 8.727, 14.162], [0.783, 6.723, 15.28], [4.02, 9.065, 18.722], [3.833, 10.41, 13.846], [2.269, 2.994, 14.749], [7.397, 3.924, 12.715], [1.43, 1.943, 16.374], [7.77, 6.854, 16.448], [0.222, 6.196, 13.946], [3.68, 1.438, 18.369]]}, "structure_after_r2SCAN": {"cell_angstrom": [10.5, 10.5, 30.0], "elements": "Si O O O O Si O Si O O O O O O O O Si O O O O Si Si O Si Si Si Si O O O O O O O O O Si O O O Si Si O O O Si O Si Si Si Si O O Si O O O O O O O Si Si O O Si Si O Si O O O O O O O Hf O O O O O O Hf Hf Hf Hf Hf Hf Hf O O Hf Hf Hf Hf Hf Hf Hf Hf Hf Hf O O O O O Hf O O O Hf O O Hf O O O O O O O O O O O O O Hf O O Hf O O O O O Hf O O O O O O O Zr O O O O Zr Zr O O O O P P P O O O O Zr O O O P O", "tags": "00000110011001011111111110001000100000011011111001110100100101001111111022111212111212111222212111111221221221112122111222122212221122221112211211111111111111111111111111", "positions_angstrom": [[9.438, 1.567, 7.446], [3.667, 6.087, 7.606], [10.252, 8.343, 5.826], [7.912, 2.169, 7.599], [0.241, 3.894, 8.728], [1.188, 8.135, 11.795], [8.852, 1.477, 12.7], [0.986, 3.529, 7.354], [6.335, 0.138, 7.361], [7.11, 4.966, 10.313], [9.283, 10.47, 10.62], [3.45, 8.221, 9.129], [4.907, 9.695, 5.469], [5.144, 2.602, 11.459], [9.073, 8.654, 8.325], [3.46, 4.672, 11.518], [2.132, 5.529, 11.716], [6.733, 0.359, 11.305], [1.192, 5.409, 10.44], [4.549, 8.398, 12.551], [0.438, 2.338, 14.09], [6.706, 6.503, 10.579], [8.2, 1.015, 11.3], [2.419, 7.098, 11.675], [10.294, 5.012, 9.772], [6.342, 1.71, 7.716], [2.511, 9.424, 8.539], [1.383, 8.343, 6.029], [0.12, 10.426, 13.698], [2.467, 2.821, 7.477], [5.47, 8.047, 7.409], [5.261, 2.635, 6.9], [7.972, 2.437, 10.521], [9.355, 0.16, 6.666], [1.267, 4.969, 6.68], [10.402, 2.577, 6.59], [9.43, 6.233, 9.066], [3.481, 10.419, 5.881], [10.253, 1.352, 8.84], [1.594, 10.246, 9.605], [5.43, 6.686, 9.622], [2.72, 5.62, 6.359], [3.674, 9.758, 12.386], [9.502, 4.425, 11.045], [5.671, 1.607, 9.211], [6.38, 6.638, 12.175], [4.082, 3.404, 12.343], [7.583, 8.795, 6.081], [6.082, 9.27, 6.546], [5.43, 1.175, 10.748], [5.786, 7.668, 13.283], [9.282, 7.747, 9.633], [2.229, 6.995, 5.596], [6.852, 3.642, 15.856], [9.071, 9.065, 6.737], [2.196, 9.582, 5.311], [4.719, 4.068, 13.688], [1.453, 8.596, 7.635], [3.56, 4.339, 5.693], [7.852, 7.65, 10.401], [3.37, 10.364, 7.521], [0.102, 8.162, 10.551], [4.518, 7.212, 8.418], [3.714, 2.834, 6.38], [0.24, 7.519, 12.988], [1.391, 5.272, 13.23], [10.46, 1.319, 12.903], [7.977, 3.914, 11.197], [2.082, 9.448, 12.138], [0.267, 0.562, 10.122], [4.199, 0.162, 11.133], [3.457, 1.497, 5.45], [0.336, 9.846, 22.63], [3.841, 2.072, 22.838], [9.402, 8.501, 20.997], [7.066, 1.274, 18.206], [5.642, 2.955, 21.084], [7.339, 0.6, 24.219], [5.636, 5.702, 20.866], [7.335, 9.846, 22.632], [2.043, 0.892, 20.482], [8.944, 4.773, 17.304], [3.782, 3.742, 19.25], [5.587, 7.007, 24.65], [7.432, 5.052, 20.506], [3.839, 0.598, 24.217], [7.971, 2.995, 17.272], [7.268, 1.825, 20.327], [2.432, 3.076, 17.766], [2.087, 8.437, 23.114], [9.088, 3.19, 23.134], [9.086, 4.564, 24.603], [2.089, 1.75, 24.654], [8.716, 10.296, 18.036], [5.588, 8.437, 23.114], [0.369, 4.195, 20.508], [0.236, 0.574, 15.581], [5.241, 0.143, 18.175], [0.457, 10.242, 20.587], [3.696, 5.23, 20.56], [3.778, 1.914, 20.399], [7.337, 5.857, 24.229], [3.837, 5.857, 24.228], [5.507, 0.637, 20.137], [9.087, 7.006, 24.649], [5.586, 9.811, 24.581], [6.967, 9.272, 17.686], [2.085, 4.564, 24.603], [5.589, 3.189, 23.135], [5.633, 6.596, 14.542], [9.776, 6.993, 17.997], [2.685, 4.268, 16.255], [0.337, 5.856, 24.227], [0.772, 3.46, 18.733], [3.836, 4.597, 22.649], [0.338, 0.6, 24.217], [8.974, 0.63, 19.948], [8.927, 3.232, 21.031], [1.599, 8.577, 20.871], [0.336, 4.598, 22.648], [5.587, 4.565, 24.603], [7.338, 4.599, 22.648], [9.27, 1.47, 16.904], [0.338, 2.075, 22.839], [9.09, 9.809, 24.582], [2.086, 7.006, 24.648], [3.932, 1.868, 15.414], [3.838, 7.32, 22.832], [0.337, 7.32, 22.831], [9.088, 8.436, 23.114], [9.464, 5.724, 20.453], [7.321, 3.526, 19.132], [2.09, 3.189, 23.134], [9.089, 1.749, 24.656], [7.337, 7.32, 22.831], [7.34, 2.075, 22.84], [9.447, 5.583, 14.01], [7.486, 6.242, 18.777], [0.168, 7.365, 20.024], [5.59, 1.749, 24.656], [2.089, 9.812, 24.583], [2.257, 3.41, 21.114], [10.548, 9.334, 18.74], [3.833, 9.845, 22.629], [4.027, 6.623, 19.13], [2.857, 2.531, 12.862], [0.668, 8.223, 16.685], [1.611, 9.726, 15.997], [1.61, 5.837, 20.352], [5.139, 10.284, 16.029], [2.196, 7.627, 17.891], [6.296, 8.221, 16.028], [6.493, 4.685, 14.23], [4.542, 7.53, 16.85], [9.548, 9.48, 16.342], [0.685, 1.435, 11.434], [6.029, 1.245, 14.121], [4.818, 0.769, 14.802], [3.714, 7.708, 18.143], [8.484, 6.199, 17.63], [6.654, 8.749, 14.13], [0.834, 6.748, 15.246], [4.09, 9.089, 18.7], [3.822, 10.464, 13.853], [2.337, 3.027, 14.746], [7.462, 3.959, 12.713], [1.527, 1.941, 16.353], [7.822, 6.846, 16.397], [0.252, 6.246, 13.917], [3.741, 1.448, 18.346]]}, "run_times": ["melt and quench of 2 cells with the learned potential PET-MAD, 64 runs (170 atoms): 2,089 to 5,265 s each on 4 vCPUs (AMD EPYC, Intel Xeon).", "r²SCAN relaxation, 128 runs (170 atoms): 126 to 1,198 s each on 16 vCPUs (AMD EPYC, Intel Xeon).", "HSE06 single point, 4 runs (170 atoms): 763 to 935 s each on 16 vCPUs (Intel Xeon)."]}